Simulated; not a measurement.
{"formula": "Sc2O2S", "space_group": "P6_3/mmc", "property": "point defect", "of": {"defect": "N on S's site"}, "method": {"name": "r²SCAN supercell at one k-point, searched from several starting structures in PBEsol, relaxed in VASP, given its energies by single points in our DFT code, corrected for its size, and set against HSE06's band edges", "program": "VASP 6.6.1 for the supercells' structures, with our DFT code for their energies, our DFT code for the band edges and the permittivity, our DFT code for the search for higher spins, and pydefect 0.10.1 for the correction", "known_error": "Twenty-four acceptors' levels were 0.26 eV from measured ones on average, and mostly too deep; formation energies were 0.5 eV off for Schottky and Frenkel pairs, nearly all in halides, and a like calculation of neutral oxygen vacancies was 0.8 eV off. All those tests but the oxygen vacancies' had VASP's energies for the supercells, and not our DFT code's. For those energies the cells weren't relaxed again in our DFT code, which would usually change the energies only slightly. A capture's relaxation and emission peak are more sensitive to that."}, "notes": ["Charges from +1 to −1 were calculated, in a supercell of 90 atoms whose images lie 10.6 Å apart. There, at one mean-value k-point, away from Γ, VASP relaxed ten defect structures with PBEsol, and then, with r²SCAN, the best at each charge that the defect held. A relaxation stops, often at its first step in the second functional, once it is predicted to gain under 4 meV more in the first or 8 meV in the second, and that gain is counted. One that runs out of steps may have up to 50 meV left. The size correction (after Kumagai and Oba) uses a static permittivity of 15.2 to 19.6 by axis.", "N₂ and O₂ are taken as no richer than at 1000 K and 1 bar, and all else is at 0 K.", "The remaining notes are on the crystal's structure and ground state.", "The gap in r²SCAN is typically 20 to 30% too narrow, by our tests."], "structure": {"cell": {"a": 3.528, "c": 12.543}, "sites": [["Sc", "4f", "1/3", "2/3", 0.1065], ["O", "4f", "1/3", "2/3", 0.5652], ["S", "2b", 0, 0, 0.25]], "relaxed_in": "r²SCAN", "starting_structure": "a measured one from the Crystallography Open Database"}, "values": {"host_band_gap_eV": 3.18, "stable_charges": null, "transition_levels": [{"charges": "+1/0", "above_valence_band_eV": null, "below_conduction_band_eV": null}, {"charges": "0/-1", "above_valence_band_eV": 1.16, "below_conduction_band_eV": 2.03}], "formation_energy_with_fermi_level_at_valence_band_top_eV": {"+1": null, "0": 3.25, "-1": 4.41}, "formation_energy_with_fermi_level_in_mid_gap_eV": 2.82, "growth_for_these_energies": {"favours_the_defect": "most", "chemical_potentials_from_elements_at_0_K_eV": {"N": -1.03, "S": -1.61}, "in_equilibrium_with": ["N₂ gas at 1000 K and 1 bar", "solid Sc₂O₃ from the Materials Project", "solid ScN from the Materials Project"]}, "unpaired_electrons": {"+1": null, "0": 1, "-1": 0}, "capture_of_a_carrier": {"charge_before": 0, "captures": "electron", "zero_phonon_line_eV": 2.02, "relaxation_energy_eV": 0.92, "mean_phonon_energy_meV": 45, "huang_rhys_factor": 20.3, "classical_barrier_to_nonradiative_capture_eV": 0.33, "emission_peak_if_radiative_eV": 1.1, "emission_width_at_300_K_eV": 0.57}}, "ground_state": {"method": "r²SCAN", "program": "our DFT code", "energy_above_hull_meV_per_atom": 0, "magnetic_order": "none"}, "notes_on_the_results": {"notes": ["Aligned by the mean electrostatic potential, HSE06's valence-band top lies 0.35 eV below r²SCAN's, and its conduction-band bottom 0.47 eV above r²SCAN's, whose gap is 2.36 eV with the supercell's settings. Unless it is said below, a deep level stays put while those edges move, so its depth changes by that edge's shift.", "The formation energies and levels are from single points in our DFT code with r²SCAN, at the same k-point, on the structures that VASP relaxed: the perfect cell's and the defect's at charges of +1, 0 and −1. The elements' energies are our DFT code's too, as the chemical potentials are. The structures, the spins, the orbitals that decide which states count and the relaxation that follows a capture are VASP's. So are r²SCAN's own gap and band edges above.", "At a charge of −1, it has 6 Sc at 2.35 to 2.83 Å and 6 O at 2.94 to 3.15 Å, where S had 6 Sc at 2.72 Å and 6 O at 3.09 Å. At a charge of 0, with one unpaired electron and 76% of the atoms' spin on one N, it has 4 Sc at 2.46 Å and 6 O at 2.86 to 3.17 Å, where S had 6 Sc at 2.72 Å and 6 O at 3.09 Å (of which 2 Sc are now 3.09 Å away), and lies 0.4 Å off the site. At a charge of +1, with two unpaired electrons and 76% of the atoms' spin on one N, it has 6 Sc at 2.68 to 2.80 Å and 6 O at 3.02 to 3.08 Å, where S had 6 Sc at 2.72 Å and 6 O at 3.09 Å.", "Where a closed shell's last filled and first empty orbitals lay close in energy and were at least partly localised, our DFT code relaxed it in r²SCAN both without spin and as a triplet. For the charge of +1, where they lay 0.18 eV apart, the triplet was then relaxed in VASP too, and there it lies 0.43 eV lower than the closed shell, and so takes its place. No state with opposed spins and no net moment was sought.", "At a charge of 0 the defect can capture an electron from the conduction-band bottom, which frees 2.02 eV. The atoms then move, and give 0.92 eV to phonons, so the emission peaks at 1.10 eV. Of that relaxation, 0.22 eV is the correction for the cell's size, mostly for the ions' polarisation beyond it. The motion and its forces are only those within the cell. By the forces that set off that motion, the phonons' mean energy is 45 meV, and so the Huang–Rhys factor is 20. That makes the band 0.48 eV wide at half its height in the cold, and 0.57 eV at 300 K. The two states' parabolas cross 0.33 eV up, which is the classical barrier to capture without light. Any error in HSE06's gap passes into these energies. Stiff modes rule the phonons' mean energy, so the Huang–Rhys factor is a lower bound. In our tests in GaN, this method's emission peaks were 0.15 to 0.9 eV too low.", "Each charge's spin was chosen at a k-point that splits degenerate levels, and in PBEsol unless another came close there or a triplet was run as above, so a higher one may be the true one. Only the nearest neighbours are listed, so longer bonds may be left out. HSE06 often makes so wide a gap too narrow, by a few tenths of an eV or, in the widest, by over 2 eV, so levels may lie further from one edge or both than is given, and one just inside the true gap may be missed. The edges' error also passes into the formation energies of charged states, and of those with a shallow or localised carrier.", "With two or more holes, this defect may have a lower structure than the search found, since the atoms around it can then bond or move in more ways than were tried. So the values that this is likeliest to change aren't given, and the others are for the structures that were found."]}, "run_times": {"this_property": ["Our DFT code, r²SCAN single point, 5 runs: from 7 s (10 atoms, 98 k-points) to 2.3 min (90 atoms, 1 k-point, spin-polarised, charged cell) on 4 vCPUs, summing to 5.8 min.", "Our DFT code, HSE06 single point with band energies (10 atoms, 98 k-points, bands at 1 k-point): 37 s on 16 vCPUs (AMD EPYC).", "Our DFT code, r²SCAN single point with band energies (10 atoms, 192 k-points, bands at 4 k-points): 7 s on 4 vCPUs (AMD EPYC).", "Our DFT code, r²SCAN DFPT Γ-point phonons, permittivity and Born charges with their ground state (10 atoms, 98 k-points, further k-points of its own for the field's response): 21 s on 16 vCPUs (AMD EPYC).", "pydefect, finite-size charge corrections, 12 runs: 2 to 3 s each on 4 vCPUs, summing to 26 s.", "Our DFT code, r²SCAN relaxation of a supercell's atoms, to compare its spins, 2 runs (90 atoms, 1 k-point): 2.2 min (3 steps) and 13 min (spin-polarised, 8 steps) on 4 vCPUs (Intel Xeon).", "Its runs, timed or not, include those on the perfect crystal, and any on an element, but not those behind its hull of competing phases."]}}